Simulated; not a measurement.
{"material": "Pnma IrSi(010) on Fm-3m NbC(100)", "family": "joints between two conductors", "design": {"substrate": "NbC", "film": "IrSi", "fit": 1}, "method": "One abrupt interface between two stoichiometric slabs in vacuum, at 0 K, with the film strained to the substrate. Indices are on the axes of each space group's standard setting. Each crystal was relaxed beforehand in r²SCAN+rVV10 in VASP. The learned potential PET-MAD ranked its faces and endings, and with D3 chose the arrangement, and but for magnetic metals and some other magnets set the film's thinning and inner displacements and each slab's far face, which DFT holds as they are. r²SCAN+rVV10 in our DFT code (PAW, 480 eV, dipole correction) relaxed up to 6 Å on each side of the interface, and the same atoms of each slab alone, for up to three pairs of endings. The values are those of the pair with the highest work of separation less the cost of its two cuts, which is the potential's less what the bare slabs gain in DFT.", "check_against_measurements": {"summary": "The works were compared with published values for 30 pairs. The 6 pairs of solid elements, whose values rest on estimated surface energies, were 0.27 J/m² off (root mean square), but the 24 of a metal on a carbide, nitride or boride, mostly measured as liquid drops and then raised by 28% (the median by which the solid metals' calculated surface energies exceed their liquids' measured surface tensions), were 1.3 J/m² too high on average, and their differences hardly beat predicting none (1.15 against 1.26 J/m²). The work functions of 41 faces, nearly all of elements, were 0.31 eV off, and 0.11 eV too low on average. Works between other compounds, and the distance, are unchecked. About a fifth of the library was added after this comparison: most of its magnets, ordered alloys and semimetals, every crystal of over 24 atoms, and those with Pr, Nd or a noble gas.", "properties": {"work of separation": {"bar": "missed, with an error in a change of 1.18 J/m², against a bar of 0.45 and 1.44 for predicting no change", "least_change_taken_as_resolved": "1.45 J/m²"}, "contact potential": {"bar": "missed, with an error in a change of 0.41 eV, against a bar of 0.30 and 0.82 for predicting no change", "least_change_taken_as_resolved": "0.45 eV"}}}, "warnings": ["Nothing tests how far the two crystals would react in time, or whether this interface could be grown. Other faces, endings or oxygen contents can give very different values."], "substrate": {"formula": "NbC", "space_group": "Fm-3m", "lattice_lengths_A": [4.475, 4.475, 4.475], "face": "(100)", "cells_in_the_ending": 1, "outer_planes_before_relaxing": "NbC, NbC at 2.2 Å", "on_the_relaxed_bare_face": "each element's outermost atom lies at a depth of 0.0 Å for C and 0.2 Å for Nb", "bare_work_function_eV": 3.72}, "film": {"formula": "IrSi", "space_group": "Pnma", "lattice_lengths_A": [5.529, 3.248, 6.244], "face": "(010)", "cells_in_the_ending": 1, "outer_planes_before_relaxing": "Ir₂Si₂, Ir₂Si₂ at 1.6 Å", "on_the_relaxed_bare_face": "each element's outermost atom lies at a depth of 0.0 Å for Si and 0.0 Å for Ir", "note": "The lattice lengths are the unstrained crystal's, and the bare levels the strained film's.", "bare_work_function_eV": 4.93}, "fit": "3 cells of IrSi(010) on 10 of NbC(100), with [001] along [011], in 100.1 Å² and 216 atoms; the film is strained by +1.4% and −4.6% in the plane and +3.8% along its normal", "values": {"work_of_separation_J_per_m2": 2.5, "shortest_distance_across_A": 2.0, "contact_potential_eV": 1.21}, "standard_errors": {}, "definitions": {"work_of_separation_J_per_m2": "The energy to part the interface into two relaxed slabs, with the film still strained.", "shortest_distance_across_A": "The shortest distance between an atom of the substrate and one of the film.", "contact_potential_eV": "The film's work function less the substrate's, on the bare faces that join."}, "search": ["the learned potential PET-MAD, with D3's dispersion, relaxed 32 placings, and has a work of separation of 2.60 J/m² for this one", "NbC ends, before relaxing and in one cell of its face, in NbC, NbC at 2.2 Å", "IrSi ends, before relaxing and in one cell of its face, in Ir₂Si₂, Ir₂Si₂ at 1.6 Å"], "other_endings": [], "bonding": "shortest distance across 2.00 Å (Si–C, the film's atom first); contacts within 1.17 times their covalent radii and 0.7 Å of both atoms' shortest: Si–C 3.0 per nm² at 2.00–2.15 Å, Ir–C 6.0 per nm² at 2.02–2.38 Å, Si–Nb 5.0 per nm² at 2.57–2.75 Å, Ir–Nb 3.0 per nm² at 2.75–2.81 Å", "structure": {"cell_A": [[6.329, 0.0, 0.0], [0.0, 15.822, 0.0], [0.0, 0.0, 38.4]], "symbols": "Nb C Nb C Nb C Nb C Nb C Nb C Nb C Nb C Nb C Nb C Nb C Nb C Nb C Nb C Nb C Nb C Nb C Nb C Nb C Nb C Nb C Nb C Nb C Nb C Nb C Nb C Nb C Nb C Nb C Nb C Nb C Nb C Nb C Nb C Nb C Nb C Nb C Nb C Nb C Nb C Nb C Nb C Nb C Nb C Nb C Nb C Nb C Nb C Nb C Nb C Nb C Nb C Nb C Nb C Nb C Nb C Nb C Nb C Nb C Nb C Ir Ir Si Si Ir Ir Si Si Ir Ir Si Si Ir Ir Si Si Ir Ir Si Si Ir Ir Si Si Ir Ir Si Si Ir Ir Si Si Ir Ir Si Si Ir Ir Si Si Ir Ir Si Si Ir Ir Si Si Ir Ir Si Si Ir Ir Si Si Ir Ir Si Si Ir Ir Si Si Ir Ir Si Si Ir Ir Si Si Ir Ir Si Si Ir Ir Si Si Ir Ir Si Si Ir Ir Si Si Ir Ir Si Si Ir Ir Si Si", "substrate_atoms": 120, "positions_from_the_learned_potential_A": [[1.59, 1.58, 6.86], [0.0, 0.0, 6.64], [0.0, 15.82, 8.98], [1.58, 1.58, 8.92], [1.58, 1.58, 11.18], [0.0, 0.0, 11.18], [0.0, 15.82, 13.49], [1.59, 1.58, 13.42], [1.62, 1.59, 15.66], [0.01, 0.01, 15.69], [6.32, 0.1, 17.8], [1.68, 1.58, 18.14], [1.59, 4.75, 6.86], [0.0, 3.16, 6.64], [0.0, 3.16, 8.98], [1.58, 4.75, 8.92], [1.58, 4.75, 11.18], [0.0, 3.16, 11.18], [0.01, 3.17, 13.41], [1.59, 4.74, 13.42], [1.61, 4.76, 15.63], [0.0, 3.16, 15.58], [0.09, 3.15, 17.67], [1.54, 4.71, 18.15], [1.59, 7.91, 6.86], [0.0, 6.33, 6.64], [0.0, 6.33, 8.98], [1.58, 7.91, 8.92], [1.58, 7.91, 11.18], [0.0, 6.33, 11.18], [0.01, 6.33, 13.45], [1.57, 7.92, 13.39], [1.57, 7.9, 15.6], [0.0, 6.32, 15.67], [0.06, 6.31, 17.78], [1.59, 7.89, 17.92], [1.59, 11.08, 6.86], [0.0, 9.49, 6.64], [0.0, 9.49, 8.98], [1.58, 11.07, 8.92], [1.58, 11.08, 11.18], [0.0, 9.49, 11.18], [0.02, 9.52, 13.41], [1.59, 11.08, 13.4], [1.58, 11.08, 15.63], [6.32, 9.49, 15.62], [0.02, 9.46, 17.8], [1.57, 11.09, 17.94], [1.59, 14.24, 6.86], [0.0, 12.66, 6.64], [0.0, 12.66, 8.98], [1.58, 14.24, 8.92], [1.58, 14.24, 11.18], [0.0, 12.66, 11.18], [0.01, 12.66, 13.47], [1.58, 14.24, 13.45], [1.57, 14.23, 15.72], [6.32, 12.65, 15.68], [0.05, 12.61, 17.81], [1.52, 14.26, 18.17], [4.75, 1.58, 6.86], [3.17, 0.0, 6.64], [3.17, 15.82, 8.98], [4.75, 1.58, 8.92], [4.75, 1.58, 11.18], [3.16, 0.0, 11.18], [3.16, 0.0, 13.45], [4.75, 1.58, 13.44], [4.73, 1.56, 15.68], [3.17, 15.79, 15.64], [3.11, 15.78, 17.74], [4.79, 1.67, 17.95], [4.75, 4.75, 6.86], [3.17, 3.16, 6.64], [3.17, 3.16, 8.98], [4.75, 4.75, 8.92], [4.75, 4.75, 11.18], [3.16, 3.16, 11.18], [3.17, 3.16, 13.47], [4.74, 4.76, 13.42], [4.75, 4.77, 15.66], [3.18, 3.18, 15.68], [3.19, 3.22, 17.79], [4.76, 4.76, 17.86], [4.75, 7.91, 6.86], [3.17, 6.33, 6.64], [3.17, 6.33, 8.98], [4.75, 7.91, 8.92], [4.75, 7.91, 11.18], [3.16, 6.33, 11.18], [3.14, 6.35, 13.4], [4.75, 7.92, 13.43], [4.75, 7.9, 15.68], [3.17, 6.34, 15.6], [3.13, 6.35, 17.77], [4.75, 7.88, 17.85], [4.75, 11.08, 6.86], [3.17, 9.49, 6.64], [3.17, 9.49, 8.98], [4.75, 11.07, 8.92], [4.75, 11.08, 11.18], [3.16, 9.49, 11.18], [3.16, 9.5, 13.45], [4.74, 11.08, 13.46], [4.75, 11.09, 15.73], [3.17, 9.5, 15.67], [3.07, 9.46, 17.75], [4.73, 11.02, 17.96], [4.75, 14.24, 6.86], [3.17, 12.66, 6.64], [3.17, 12.66, 8.98], [4.75, 14.24, 8.92], [4.75, 14.24, 11.18], [3.16, 12.66, 11.18], [3.16, 12.68, 13.46], [4.75, 14.24, 13.47], [4.76, 14.24, 15.73], [3.17, 12.66, 15.68], [3.18, 12.66, 17.85], [4.71, 14.29, 18.2], [1.92, 15.79, 31.74], [1.37, 13.16, 31.74], [6.11, 0.85, 31.76], [3.52, 14.04, 31.76], [4.55, 15.73, 30.28], [5.08, 2.54, 30.28], [0.55, 14.73, 30.16], [2.75, 1.55, 30.16], [1.92, 15.68, 28.4], [1.38, 13.04, 28.39], [5.93, 0.85, 28.47], [3.7, 14.03, 28.48], [4.55, 15.7, 26.76], [5.07, 2.52, 26.76], [0.51, 14.73, 26.76], [2.8, 1.55, 26.76], [1.92, 15.7, 25.05], [1.37, 13.06, 25.07], [5.93, 0.86, 25.05], [3.67, 14.05, 25.07], [4.54, 15.71, 23.33], [5.06, 2.51, 23.29], [0.49, 14.77, 23.4], [2.78, 1.56, 23.35], [1.9, 15.69, 21.64], [1.35, 13.05, 21.8], [5.97, 0.84, 21.64], [3.62, 14.06, 21.76], [4.52, 15.56, 20.09], [5.04, 2.37, 19.96], [0.67, 14.5, 19.98], [2.7, 1.47, 19.98], [1.92, 5.25, 31.74], [1.37, 2.61, 31.74], [6.11, 6.13, 31.76], [3.52, 3.49, 31.76], [4.55, 5.18, 30.28], [5.08, 7.82, 30.28], [0.55, 4.18, 30.16], [2.75, 6.82, 30.16], [1.92, 5.13, 28.4], [1.38, 2.49, 28.39], [5.93, 6.12, 28.47], [3.7, 3.48, 28.48], [4.55, 5.15, 26.76], [5.07, 7.8, 26.76], [0.51, 4.18, 26.76], [2.8, 6.82, 26.76], [1.93, 5.13, 25.04], [1.37, 2.5, 25.05], [5.95, 6.09, 25.06], [3.69, 3.46, 25.04], [4.57, 5.14, 23.33], [5.06, 7.78, 23.39], [0.48, 4.17, 23.39], [2.83, 6.81, 23.42], [1.95, 5.14, 21.73], [1.36, 2.52, 21.62], [5.93, 6.13, 21.63], [3.67, 3.48, 21.61], [4.61, 5.06, 19.91], [5.0, 7.77, 19.9], [0.61, 4.24, 20.02], [2.77, 6.81, 20.23], [1.92, 10.52, 31.74], [1.37, 7.88, 31.74], [6.11, 11.4, 31.76], [3.52, 8.76, 31.76], [4.55, 10.45, 30.28], [5.08, 13.09, 30.28], [0.55, 9.46, 30.16], [2.75, 12.09, 30.16], [1.92, 10.41, 28.4], [1.38, 7.77, 28.39], [5.93, 11.39, 28.47], [3.7, 8.76, 28.48], [4.55, 10.42, 26.76], [5.07, 13.07, 26.76], [0.51, 9.45, 26.76], [2.8, 12.09, 26.76], [1.94, 10.41, 25.07], [1.36, 7.77, 25.06], [5.97, 11.4, 25.09], [3.66, 8.73, 25.08], [4.56, 10.42, 23.41], [5.08, 13.07, 23.38], [0.46, 9.45, 23.47], [2.84, 12.1, 23.46], [1.98, 10.4, 21.83], [1.32, 7.77, 21.8], [5.98, 11.37, 21.76], [3.71, 8.77, 21.69], [4.63, 10.42, 19.98], [5.12, 13.01, 20.23], [0.53, 9.43, 20.26], [2.81, 12.01, 20.29]], "relaxed_positions_A": [[1.59, 1.58, 6.86], [0.0, 0.0, 6.64], [0.0, 15.82, 8.98], [1.58, 1.58, 8.92], [1.58, 1.58, 11.18], [0.0, 0.0, 11.18], [0.01, 15.82, 13.46], [1.58, 1.58, 13.4], [1.61, 1.59, 15.64], [-0.01, -0.01, 15.66], [6.3, 0.1, 17.76], [1.67, 1.56, 18.16], [1.59, 4.75, 6.86], [0.0, 3.16, 6.64], [0.0, 3.16, 8.98], [1.58, 4.75, 8.92], [1.58, 4.75, 11.18], [0.0, 3.16, 11.18], [0.0, 3.15, 13.43], [1.58, 4.74, 13.4], [1.59, 4.75, 15.6], [-0.0, 3.17, 15.6], [0.08, 3.15, 17.7], [1.54, 4.72, 18.17], [1.59, 7.91, 6.86], [0.0, 6.33, 6.64], [0.0, 6.33, 8.98], [1.58, 7.91, 8.92], [1.58, 7.91, 11.18], [0.0, 6.33, 11.18], [0.01, 6.33, 13.4], [1.58, 7.91, 13.38], [1.57, 7.88, 15.57], [-0.01, 6.32, 15.65], [0.05, 6.33, 17.75], [1.59, 7.91, 17.86], [1.59, 11.08, 6.86], [0.0, 9.49, 6.64], [0.0, 9.49, 8.98], [1.58, 11.07, 8.92], [1.58, 11.08, 11.18], [0.0, 9.49, 11.18], [-0.0, 9.5, 13.4], [1.58, 11.08, 13.39], [1.6, 11.09, 15.6], [6.34, 9.5, 15.59], [0.05, 9.46, 17.76], [1.57, 11.07, 17.89], [1.59, 14.24, 6.86], [0.0, 12.66, 6.64], [0.0, 12.66, 8.98], [1.58, 14.24, 8.92], [1.58, 14.24, 11.18], [0.0, 12.66, 11.18], [0.01, 12.66, 13.45], [1.58, 14.24, 13.42], [1.56, 14.23, 15.68], [6.33, 12.66, 15.69], [0.06, 12.61, 17.8], [1.53, 14.25, 18.18], [4.75, 1.58, 6.86], [3.17, 0.0, 6.64], [3.17, 15.82, 8.98], [4.75, 1.58, 8.92], [4.75, 1.58, 11.18], [3.16, 0.0, 11.18], [3.16, -0.01, 13.44], [4.75, 1.58, 13.41], [4.75, 1.59, 15.62], [3.17, 15.82, 15.65], [3.1, 15.77, 17.75], [4.79, 1.66, 17.97], [4.75, 4.75, 6.86], [3.17, 3.16, 6.64], [3.17, 3.16, 8.98], [4.75, 4.75, 8.92], [4.75, 4.75, 11.18], [3.16, 3.16, 11.18], [3.16, 3.16, 13.43], [4.74, 4.75, 13.4], [4.75, 4.76, 15.62], [3.18, 3.16, 15.66], [3.19, 3.22, 17.76], [4.74, 4.77, 17.86], [4.75, 7.91, 6.86], [3.17, 6.33, 6.64], [3.17, 6.33, 8.98], [4.75, 7.91, 8.92], [4.75, 7.91, 11.18], [3.16, 6.33, 11.18], [3.16, 6.33, 13.4], [4.75, 7.91, 13.39], [4.74, 7.91, 15.62], [3.16, 6.33, 15.6], [3.1, 6.35, 17.77], [4.75, 7.88, 17.81], [4.75, 11.08, 6.86], [3.17, 9.49, 6.64], [3.17, 9.49, 8.98], [4.75, 11.07, 8.92], [4.75, 11.08, 11.18], [3.16, 9.49, 11.18], [3.16, 9.5, 13.41], [4.74, 11.08, 13.41], [4.76, 11.09, 15.65], [3.17, 9.49, 15.65], [3.08, 9.46, 17.72], [4.76, 11.02, 17.9], [4.75, 14.24, 6.86], [3.17, 12.66, 6.64], [3.17, 12.66, 8.98], [4.75, 14.24, 8.92], [4.75, 14.24, 11.18], [3.16, 12.66, 11.18], [3.16, 12.66, 13.43], [4.75, 14.24, 13.44], [4.73, 14.23, 15.65], [3.16, 12.66, 15.65], [3.22, 12.6, 17.86], [4.73, 14.29, 18.28], [1.91, 15.82, 31.69], [1.36, 13.19, 31.69], [6.09, 0.88, 31.71], [3.51, 14.07, 31.71], [4.53, 15.76, 30.23], [5.07, 2.57, 30.24], [0.54, 14.76, 30.11], [2.73, 1.58, 30.12], [1.91, 15.71, 28.35], [1.36, 13.07, 28.35], [5.91, 0.88, 28.42], [3.69, 14.06, 28.43], [4.54, 15.73, 26.71], [5.06, 2.55, 26.71], [0.5, 14.76, 26.71], [2.79, 1.58, 26.71], [1.92, 15.74, 25.0], [1.34, 13.1, 24.99], [5.93, 0.87, 25.02], [3.65, 14.07, 25.03], [4.51, 15.72, 23.27], [5.07, 2.52, 23.23], [0.45, 14.81, 23.38], [2.78, 1.6, 23.34], [1.9, 15.74, 21.64], [1.34, 13.08, 21.83], [5.98, 0.86, 21.63], [3.58, 14.06, 21.77], [4.52, 15.57, 20.1], [5.0, 2.39, 19.97], [0.69, 14.51, 19.98], [2.66, 1.5, 19.97], [1.91, 5.28, 31.69], [1.36, 2.64, 31.69], [6.09, 6.16, 31.71], [3.51, 3.52, 31.71], [4.53, 5.21, 30.23], [5.07, 7.85, 30.24], [0.54, 4.21, 30.11], [2.73, 6.85, 30.12], [1.91, 5.16, 28.35], [1.36, 2.52, 28.35], [5.91, 6.15, 28.42], [3.69, 3.51, 28.43], [4.54, 5.18, 26.71], [5.06, 7.83, 26.71], [0.5, 4.21, 26.71], [2.79, 6.85, 26.71], [1.94, 5.16, 24.99], [1.34, 2.53, 25.01], [5.95, 6.09, 25.04], [3.67, 3.47, 25.01], [4.54, 5.15, 23.3], [5.07, 7.78, 23.41], [0.43, 4.19, 23.4], [2.86, 6.84, 23.46], [1.95, 5.2, 21.79], [1.34, 2.58, 21.62], [5.91, 6.19, 21.64], [3.64, 3.51, 21.6], [4.63, 5.08, 19.88], [4.94, 7.79, 19.82], [0.62, 4.29, 20.06], [2.8, 6.82, 20.31], [1.91, 10.55, 31.69], [1.36, 7.91, 31.69], [6.09, 11.43, 31.71], [3.51, 8.79, 31.71], [4.53, 10.48, 30.23], [5.07, 13.12, 30.24], [0.54, 9.49, 30.11], [2.73, 12.12, 30.12], [1.91, 10.44, 28.35], [1.36, 7.8, 28.35], [5.91, 11.42, 28.42], [3.69, 8.79, 28.43], [4.54, 10.45, 26.71], [5.06, 13.1, 26.71], [0.5, 9.48, 26.71], [2.79, 12.12, 26.71], [1.94, 10.45, 25.02], [1.33, 7.8, 25.02], [5.97, 11.42, 25.08], [3.63, 8.76, 25.07], [4.54, 10.42, 23.43], [5.09, 13.07, 23.32], [0.43, 9.48, 23.49], [2.86, 12.13, 23.45], [1.97, 10.43, 21.84], [1.31, 7.81, 21.86], [5.97, 11.35, 21.76], [3.73, 8.8, 21.69], [4.63, 10.47, 19.9], [5.12, 13.03, 20.27], [0.48, 9.39, 20.31], [2.8, 12.01, 20.32]], "largest_force_eV_per_A": 0.069}, "run_times": ["structure search with the learned potential PET-MAD and D3 (216 atoms): 361 s on 16 vCPUs (AMD EPYC).", "r²SCAN+rVV10 relaxation of a slab in our DFT code, 3 runs (96 to 216 atoms): 254 to 1,495 s each on 16 vCPUs (Intel Xeon).", "r²SCAN+rVV10 single point of a slab in our DFT code (216 atoms): 151 s on 60 vCPUs (AMD EPYC).", "r²SCAN+rVV10 single point of a slab in our DFT code, 2 runs (96 to 120 atoms): 45 to 121 s each on 16 vCPUs (Intel Xeon)."]}